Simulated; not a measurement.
{"formula": "BaHI", "space_group": "P4/nmm", "property": "orbital make-up of the electronic states", "method": {"name": "r²SCAN+rVV10, with Löwdin's projections of the states", "program": "our DFT code", "known_error": "In our tests on 61 crystals, our DFT code and VASP agreed within 0.05 eV on a centre and 1 point on a share nine times in ten, but another choice of orbitals often changes a share by 10 to 60% of itself, and typically moves a centre by 0.1 eV, or by 0.3 for an early metal's d and 0.7 for a metal's p."}, "notes": ["Our DFT code projects the states on free atoms' orbitals, made orthogonal by Löwdin's method, and our own script averages over energy, so counts and shares are approximate.", "A shell's centre is the mean energy of the middle 80% of its filled states, over all its element's atoms, and its marks are the means around their 10% and 90% points. Its count includes its share of the bonds, so a formally empty shell has one too.", "Energies are from the valence-band top, and states are counted down to −12 eV, or −17 for Ba 5p and I 5p. A shell may have gaps between its marks, so its centre is a mean and needn't be a level. Weight in a distant band can pull a mark far out, and the centre too.", "The shares of the highest filled and the lowest empty state are means over any states that are degenerate with them. Those within 0.3 eV can differ, since a flatter band nearby can outweigh that state.", "The rest of the states lies in shells that aren't named, such as most elements' outer s, or in no orbital, as between the atoms. Most metals' empty p shells aren't projected on, so their neighbours' counts and shares take in part of that weight.", "The empty d shell of Ba is projected on for the shares, and not for the counts.", "The d shell of Ba is wide enough to take in part of the neighbours' states, so its weight in the filled states can be too high.", "These states are calculated without spin–orbit coupling, which would split Ba 5p and I 5p.", "The remaining notes are on the crystal's structure and ground state.", "The gap in r²SCAN+rVV10 is typically 20 to 30% too narrow, by our tests."], "structure": {"origin_choice": 2, "cell": {"a": 4.713, "c": 7.689}, "sites": [["Ba", "2c", 0.25, 0.25, 0.1731], ["H", "2a", 0.75, 0.25, 0], ["I", "2c", 0.25, 0.25, 0.6591]], "relaxed_in": "r²SCAN+rVV10", "starting_structure": "a measured one from the Crystallography Open Database"}, "values": {"filled_shells": {"Ba 5p": {"electrons_per_atom": 6.0, "centre_eV": -12.12, "lower_mark_eV": -12.7, "upper_mark_eV": -11.6}, "H 1s": {"electrons_per_atom": 1.6, "centre_eV": -1.12, "lower_mark_eV": -2.3, "upper_mark_eV": -0.5}, "I 5p": {"electrons_per_atom": 5.7, "centre_eV": -2.01, "lower_mark_eV": -2.9, "upper_mark_eV": -1.1}}, "shares_within_0.3_eV_of_the_valence_band_top_percent": {"I 5p": 51, "H 1s": 37, "Ba 5d": 4, "the rest": 7}, "shares_within_0.3_eV_of_the_conduction_band_bottom_percent": {"Ba 5d": 88, "I 5p": 1, "the rest": 11}, "shares_of_the_highest_filled_state_percent": {"I 5p": 54, "H 1s": 37, "Ba 5d": 4, "the rest": 5}, "shares_of_the_lowest_empty_state_percent": {"Ba 5d": 89, "the rest": 11}}, "ground_state": {"method": "r²SCAN+rVV10", "program": "our DFT code", "energy_above_hull_meV_per_atom": 0, "magnetic_order": "none"}, "notes_on_the_results": {"notes": ["The highest energy at which Ba 5p holds most of the states is −11.95 eV, with no empty range between that and the next filled states."]}, "run_times": {"this_property": ["Our DFT code, r²SCAN+rVV10 single point with density of states, 2 runs (6 atoms, 144 k-points, 1,152-point k-mesh for the density of states): 9 to 11 s each on 16 vCPUs (AMD EPYC).", "Of these, the runs added for the analysis of the shells (methods run: r²SCAN+rVV10) used 2.4 vCPU-minutes.", "Of these, the runs added for the analysis of the band edges (methods run: r²SCAN+rVV10) used 2.9 vCPU-minutes.", "A calculation may also rest on runs that weren't added for it."]}}